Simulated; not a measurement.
{"formula": "SrGaTaO5", "space_group": "C2/c", "property": "point defect", "of": {"defect": "Si on Ga's site"}, "method": {"name": "r²SCAN supercell at one k-point, searched from several starting structures in PBEsol, corrected for its size, and set against HSE06's band edges", "program": "VASP 6.6.1, with our DFT code for the band edges and the permittivity, and pydefect 0.10.1 for the correction"}, "notes": ["Charges from +1 to −1 were calculated, in a supercell of 80 atoms whose images lie 10.5 Å apart. There, at one mean-value k-point, away from Γ, VASP relaxed eleven defect structures with PBEsol, and then, with r²SCAN, the best at each charge that the defect held. A relaxation stops, often at its first step in the second functional, once it is predicted to gain under 4 meV more in the first or 8 meV in the second, and that gain is counted. One that runs out of steps may have up to 50 meV left. The size correction (after Kumagai and Oba) uses a static permittivity of 13 to 38 by axis.", "Only the nearest neighbours are listed, so longer bonds may be left out. In such a compound of Ta, HSE06's gap may be too wide as well as too narrow, and the levels' depths err with it. The edges' error also passes into the formation energies of charged states, and of those with a shallow or localised carrier.", "The remaining notes are on the crystal's structure and ground state.", "In a wide-gap oxide of Ti, V, Nb, Ta, Mo or W, the gap in r²SCAN is typically 0 to 15% below the measured edge of absorption, by our tests."], "caution": "Some of these results are doubtful; see the notes after them.", "structure": {"cell": {"a": 6.912, "b": 9.239, "c": 7.482, "beta": 113.98}, "sites": [["Sr", "4e", 0, 0.3301, 0.25], ["Ga", "4e", 0, 0.6864, 0.25], ["Ta", "4a", 0, 0, 0], ["O", "4e", 0, 0.062, 0.25], ["O", "8f", 0.0961, 0.2008, 0.5999], ["O", "8f", 0.2003, 0.4402, 0.9129]], "relaxed_in": "r²SCAN", "starting_structure": "a calculated one from the Alexandria database"}, "values": {"host_band_gap_eV": 5.22, "stable_charges": [1, 0], "further_charges_may_be_stable": true, "transition_levels": [{"charges": "+1/0", "above_valence_band_eV": 4.79, "below_conduction_band_eV": 0.44, "kind": "electron localised at the defect"}], "formation_energy_with_fermi_level_at_valence_band_top_eV": {"+1": -3.4, "0": 1.38}, "formation_energy_with_fermi_level_in_mid_gap_eV": -0.79, "growth_for_these_energies": {"favours_the_defect": "most", "chemical_potentials_from_elements_at_0_K_eV": {"Si": -2.73, "Ga": -0.09}, "in_equilibrium_with": ["solid Sr₂Ta₂O₇ from the Materials Project", "solid GaO from our own calculations", "solid SrTa₂O₆ from the Materials Project", "solid Sr₃Ga₃TaSi₂O₁₄ from the Materials Project"]}, "unpaired_electrons": {"+1": 0, "0": 1}, "capture_of_a_carrier": {"charge_before": 0, "captures": "hole", "zero_phonon_line_eV": 4.79, "relaxation_energy_eV": 0.82, "mean_phonon_energy_meV": 90, "huang_rhys_factor": 9.1, "classical_barrier_to_nonradiative_capture_eV": 4.79, "emission_peak_if_radiative_eV": 3.97, "emission_width_at_300_K_eV": 0.66}}, "ground_state": {"method": "r²SCAN", "program": "our DFT code", "energy_above_hull_meV_per_atom": 0, "magnetic_order": "none"}, "notes_on_the_results": {"notes": ["Aligned by the mean electrostatic potential, HSE06's valence-band top lies 0.74 eV below r²SCAN's, and its conduction-band bottom 0.34 eV above r²SCAN's, whose gap is 4.14 eV with the supercell's settings. These values leave out spin–orbit coupling, which narrows the ground state's gap by 0.05 eV. Unless it is said below, a deep level stays put while those edges move, so its depth changes by that edge's shift.", "At the level (+1/0) the electron is localised on a single Ta (one with 6 O neighbours). Its energy is taken from the orbital that it fills, in the distorted cell with that orbital empty, since r²SCAN would spread it out, and moves with the conduction-band bottom from r²SCAN to HSE06. It isn't known whether the defect can turn negative, since no starting structure put a second electron into the first one's distortion.", "At a charge of +1, it has 4 O at 1.65 Å, where Ga had 4 O at 1.84 Å. At a charge of 0 the defect has the localised electron. 65% of its orbital is on one Ta, with 17% in all on two more Ta nearby. The first Ta's 6 bonds to O, of 1.95 to 2.12 Å, lengthen by between 0.01 and 0.08 Å.", "At a charge of 0 the defect can capture a hole from the valence-band top, which frees 4.79 eV. The atoms then move, by 1.7 amu^½ Å in mass-weighted distance, and give 0.82 eV to phonons, so the emission peaks at 3.97 eV. Of that relaxation, 0.37 eV is the correction for the cell's size, mostly for the ions' polarisation beyond it. The motion and its forces are only those within the cell. By the forces that set off that motion, the phonons' mean energy is 90 meV, and so the Huang–Rhys factor is 9.1. That makes the band 0.64 eV wide at half its height in the cold, and 0.66 eV at 300 K. The two states' parabolas cross 4.8 eV up, which is the classical barrier to capture without light. Any error in HSE06's gap passes into these energies. Stiff modes rule the phonons' mean energy, so the Huang–Rhys factor is a lower bound. The hole is taken from its band's edge, though by this method it first traps itself in this crystal, by 0.84 eV, which would lower the zero-phonon line by as much. In our tests in GaN, this method's emission peaks were 0.15 to 0.9 eV too low.", "With the Fermi level at the valence-band top, the formation energy is 7.81 eV at a charge of −1. By these runs that charge is never stable, and in a larger cell the defect may not keep it.", "O₂ is taken as no richer than at 1000 K and 1 bar, and all else is at 0 K. With the Fermi level less than 3.40 eV above the valence-band top its energy is below zero, so it would form until it had pushed the Fermi level back."], "on_the_method": {"known_error": "Twenty donors' levels were 0.15 eV from measured ones on average, but the seven deeper than 0.1 eV were 0.4 off and the worst 1.4; formation energies were 0.5 eV off for Schottky and Frenkel pairs, nearly all in halides, and a like calculation of neutral oxygen vacancies was 0.8 eV off."}}, "run_times": {"this_property": ["Our DFT code, r²SCAN single point (16 atoms, 45 k-points): 3 s on 4 vCPUs (AMD EPYC 9R05).", "Our DFT code, HSE06 single point with band energies (16 atoms, 24 k-points, bands at 1 k-point): 41 s on 16 vCPUs (AMD EPYC).", "Our DFT code, r²SCAN single point with band energies (16 atoms, 100 k-points, bands at 4 k-points): 12 s on 4 vCPUs (Intel Xeon 6975P-C).", "Our DFT code, r²SCAN DFPT Γ-point phonons, permittivity and Born charges with their ground state (16 atoms, 45 k-points, further k-points of its own for the field's response): 27 s on 16 vCPUs (AMD EPYC).", "pydefect, finite-size charge corrections, 17 runs: 2 to 4 s each on 4 vCPUs (AMD EPYC), summing to 41 s.", "Its runs, timed or not, include those on the perfect crystal, and any on an element, but not those behind its hull of competing phases."]}}